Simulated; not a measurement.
{"formula": "CsTbCdSe3", "space_group": "Cmcm", "property": "relaxed structure and ground state", "method": {"name": "LDA", "program": "our DFT code", "in_general": "The crystal is relaxed with density functional theory in our DFT code, a plane-wave PAW code, using LDA, the local density approximation, with spin. DFT starts from a learned potential's guess (PET-MAD or PET-OMat) where that lies near the starting structure, and from the starting structure too where the guess goes far. A few collinear magnetic orders are tried wherever a moment survives, and the relaxation keeps the starting symmetry unless such an order lowers it. All this is at 0 K, for perfectly ordered crystals, without zero-point energy, spin–orbit coupling, a Hubbard U or long-range dispersion forces.", "caveats": ["Holding 4f in the core can leave false steps in formation energy against La and Lu, which keep it in the valence. We haven't measured them in LDA. A frozen 4f shell overstates the lanthanides' contraction. In our r²SCAN tests against measured cells, insulators' volumes were typically 2% too large with Pr or Nd and 1 to 2% too small with Dy to Tm, against 0.5% too large with Y, La or Lu.", "Its PAW files were made for PBE, and in tests two programs' LDA formation energies typically differed by 0.01 eV per atom, and by 0.02 in oxides.", "Our PAW files hold the 4f electrons of Tb in the core, as those of a trivalent ion, so its 4f moments and levels are left out unless a method treats that shell by name."]}, "notes": ["Tb is calculated as trivalent, with its 4f electrons held in the core, so their moment and levels are left out. Its PAW file is pslibrary's, regenerated by Quantum ESPRESSO 7.5's atomic code with an added f projector that was set by agreement with VASP.", "Holding 4f in the core can leave false steps in formation energy against La and Lu, which keep it in the valence. We haven't measured them in LDA. A frozen 4f shell overstates the lanthanides' contraction. In our r²SCAN tests against measured cells, insulators' volumes were typically 2% too large with Pr or Nd and 1 to 2% too small with Dy to Tm, against 0.5% too large with Y, La or Lu."], "values": {"volume_Å3_per_atom": 29.14, "density_g_per_cm3": 6.09, "formation_energy_eV_per_atom": -1.378, "band_gap_eV": 1.98, "least_direct_gap_eV": 2.01, "magnetic_order_without_4f_moments": "none"}, "structure": {"cell": {"a": 4.173, "b": 15.464, "c": 10.836}, "sites": [["Cs", "4c", 0, 0.2553, 0.25], ["Tb", "4a", 0, 0, 0], ["Cd", "4c", 0, 0.5404, 0.25], ["Se", "4c", 0, 0.9368, 0.25], ["Se", "8f", 0, 0.3772, 0.5451]], "relaxed_in": "LDA", "starting_structure": "a measured one from the Crystallography Open Database", "before_relaxation": {"space_group": "Cmcm", "cell": {"a": 4.261, "b": 15.832, "c": 11.11}, "sites": [["Cs", "4c", 0, 0.2574, 0.25], ["Tb", "4a", 0, 0, 0], ["Cd", "4c", 0, 0.5416, 0.25], ["Se", "4c", 0, 0.9402, 0.25], ["Se", "8f", 0, 0.3793, 0.546]]}}, "measured": ["Measured at 153 K: a = 4.261 Å, b = 15.832 Å and c = 11.110 Å (Mitchell et al., Inorganic Chemistry, 2003; COD 4313793). The relaxed volume is 6.7% smaller. In the measured cell, the relaxed fractional coordinates put every atom within 0.06 Å of its measured place."], "notes_on_the_results": {"notes": ["Relaxed CsTbCdSe₃: space group Cmcm, 12 atoms in the primitive cell, 29.14 Å³ per atom, 6.09 g/cm³", "Neighbours: Cs has 8 Se (2 at 3.50, 4 at 3.67 and 2 at 3.71 Å). Tb has 6 Se (4 at 2.86 and 2 at 2.88 Å) and 4 Cd at 3.48 Å [TbSe₆ octahedron, angles 86 to 94°]. Cd has 4 Se (2 at 2.56 and 2 at 2.63 Å) and 4 Tb at 3.48 Å [CdSe₄ tetrahedron, angles 105 to 120°]. Se1 has 2 Cd at 2.63 Å, 2 Tb at 2.88 Å and 2 Cs at 3.50 Å. Se2 has 1 Cd at 2.56 Å, 2 Tb at 2.86 Å and 3 Cs (2 at 3.67 and 1 at 3.71 Å). The shortest Cs–Cd distance is 3.92 Å.", "Formation energy: −1.378 eV per atom, from bcc Cs (space group Im-3m), hcp Tb (space group P6_3/mmc), hcp Cd (space group P6_3/mmc) and trigonal Se (space group P3_121).", "Magnetism: no moments survive from a start with parallel spins. Tb's 4f moment is left out, since its 4f electrons are held in the core.", "Band gap (LDA): 1.98 eV, indirect, from Γ to the zone-boundary point k = (0, 1, 0). The least direct gap is 2.01 eV, at Γ. Here k is in the reciprocal axes of the conventional cell."]}, "run_times": {"this_calculation": ["Our DFT code, LDA single point, 2 runs (12 atoms): 13 s (120 k-points) and 23 s (48 k-points, spin-polarised) on 4 vCPUs (AMD EPYC).", "Our DFT code, LDA relaxation (12 atoms, 48 k-points, 6 steps): 39 s on 4 vCPUs (AMD EPYC).", "Our DFT code, LDA single point with band energies, 2 runs (12 atoms, 48 k-points): 12 s (bands at 8 k-points) and 26 s (bands at 52 k-points) on 4 vCPUs (AMD EPYC).", "Together these used 7.5 vCPU-minutes."]}}